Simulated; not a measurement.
{"material": "amorphous Si₇₈Zr₂₂ oxynitride with 51% N", "family": "silicate glasses and oxynitrides", "design": {"base": "Si", "second": "Zr", "second_percent": 22, "third": null, "third_percent": 0, "fourth": null, "fourth_percent": 0, "nitrogen": 51}, "nominal_atomic_percent": {"N": 31.34, "O": 30.11, "Si": 30.07, "Zr": 8.48}, "method": "The learned potential PET-MAD-S 1.6 cooled 6 melts of about 98 atoms (starting temperature 3700 to 4100 K) at 81 to 91 K/ps, with its pressure corrected to DFT's, to 45% of their starting temperature, and then to 300 K in a few ps. r²SCAN+rVV10 then relaxed each glass's atoms and volume at 0 K. Springs kept the hot anions from pairing. So fast a quench leaves more disorder than a real glass has, and the composition may really crystallise or unmix. VASP then calculated the cells in r²SCAN+rVV10 at one k-point, without spin. A cell counts as relaxed if no force is over 0.15 eV/Å. A learned potential proposes how the ions follow a strain or a field, and directions in which it slides are pinned. That can leave one cell's modulus a fifth too high. The moduli are Voigt's averages, an upper bound. Neighbours are counted within 1.32 times the cation's usual distance to its three nearest anions, and their means are over the cations. The mean bond length averages each kind of bond's median. The formation energy is from the elements' crystals and molecules, whose runs had their own cutoff and k-meshes, with no correction. The electrons' responses are plain r²SCAN's. The spectrum is of independent electrons on a finer mesh, with the empty bands raised by HSE06's shift. Tauc's line is fitted where α is 30,000 to 200,000 per cm, and no gap is given where it ends well below the cells' lowest transitions. The index is at 633 nm, from ε∞ in a finite field, with that spectrum's dispersion.", "check_against_measurements": {"summary": "Against measurements on dense films and bulk glasses of oxides and oxynitrides, this method's mean error, and its root-mean-square error in a change, were: density 1% low and 5% (45 cases); Young's modulus 18% low and 21% (29 cases); index 1% high and 3% (34 cases); dielectric constant κ 3% low and 37% (76 cases); Tauc gap 13% low and 23% (31 cases, and 1 with no value). Over amorphous materials of all sorts, they were 1% high and 2% for 50 bond lengths, and 1% high and 13% for 53 coordination numbers. No formation energy or thermal conductivity was compared.", "properties": {"density": {"bar": "met", "least_change_taken_as_resolved": "12%"}, "Young's modulus": {"bar": "missed, with an error in a change of 21% (23% among films), against a bar of 11% and 64% for predicting no change", "least_change_taken_as_resolved": "26%"}, "refractive index": {"bar": "missed, with an error in a change of 4.1% among films, against a bar of 3.5% and 19% for predicting no change", "least_change_taken_as_resolved": "7%"}, "dielectric constant κ": {"bar": "missed, with an error in a change of 37% (45% among films), against a bar of 15% and 90% for predicting no change", "least_change_taken_as_resolved": "45%"}, "Tauc gap": {"bar": "missed, with an error in a change of 23%, against a bar of 9% and 39% for predicting no change", "least_change_taken_as_resolved": "26%"}, "mean bond length": {"bar": "missed, with an error in a change of 2.7% among films, against a bar of 2% and 22% for predicting no change", "least_change_taken_as_resolved": "4%"}, "mean coordination number": {"bar": "missed, with an error in a change of 13% (15% among films), against a bar of 10% and 69% for predicting no change", "least_change_taken_as_resolved": "17%"}}}, "density_g_per_cm3": {"mean": 3.382, "standard_error": 0.048, "cells": 6}, "youngs_modulus_gpa": {"mean": 145.524, "standard_error": 5.354, "cells": 6}, "refractive_index": {"mean": 1.951, "standard_error": 0.019, "cells": 4}, "static_dielectric_constant": {"mean": 9.319, "standard_error": 0.329, "cells": 4}, "tauc_gap_ev": {"mean": 3.979, "standard_error": 0.056, "cells": 4}, "mean_coordination": {"mean": 4.354, "standard_error": 0.025, "cells": 6}, "mean_bond_length_angstrom": {"mean": 1.82, "standard_error": 0.006, "cells": 6}, "formation_energy_ev_per_atom": {"mean": -2.04, "standard_error": 0.011, "cells": 6}, "reuss_lower_bound_on_youngs_modulus_gpa": 137.278, "neighbours": {"N": {"Si": {"number": 2.288, "median_distance_angstrom": 1.724}, "Zr": {"number": 0.832, "median_distance_angstrom": 2.163}}, "O": {"Si": {"number": 1.597, "median_distance_angstrom": 1.639}, "Zr": {"number": 0.733, "median_distance_angstrom": 2.123}}, "Si": {"N": {"number": 2.392, "median_distance_angstrom": 1.724}, "O": {"number": 1.597, "median_distance_angstrom": 1.639}}, "Zr": {"N": {"number": 3.06, "median_distance_angstrom": 2.163}, "O": {"number": 2.58, "median_distance_angstrom": 2.123}}}, "spectrum": {"note": "Near and below the gap it includes the defect states that so fast a quench leaves.", "photon_energy_ev": [3.0, 3.5, 4.0, 4.5, 5.0, 5.5, 6.0, 6.5, 7.0], "epsilon_2": [0.0, 0.002, 0.025, 0.223, 0.716, 1.302, 1.788, 2.213, 2.303]}, "notes_on_the_results": {"remarks": ["HSE06's highest filled and lowest empty levels at Γ, which may be a defect's, lie 4.27, 4.07, 3.22, 3.92 eV apart in the cells. It puts the six levels on each side of the gap 0.97 eV further apart, on average, than r²SCAN does.", "Tauc's line is fitted to the cells' mean r²SCAN spectrum of independent electrons, raised by that much, where α is 30,000 to 200,000 cm⁻¹. α first reaches 10,000 cm⁻¹ at 4.30 eV and 100,000 cm⁻¹ at 5.20 eV.", "The cells' own indices are 1.950, 1.976, 1.980, 1.897, and those cells' mean density is 3.379 g/cm³."]}, "run_times": ["melt and quench on the learned potential PET-MAD-S 1.6 (with VASP's single points, to correct its pressure), 6 runs (96 to 101 atoms): 3,036 to 6,690 s each on 4 vCPUs (AMD EPYC, Intel Xeon).", "r²SCAN+rVV10 relaxation in VASP, 6 runs (96 to 101 atoms): 175 to 497 s each on 16 vCPUs (AMD EPYC, Intel Xeon).", "r²SCAN response to a field in VASP, 4 runs (96 to 101 atoms): 1,186 to 2,096 s each on 16 vCPUs (AMD EPYC).", "r²SCAN+rVV10 force constants in VASP, 4 runs (96 to 101 atoms): 470 to 788 s each on 16 vCPUs (AMD EPYC).", "r²SCAN+rVV10 elastic constants in VASP, 6 runs (96 to 101 atoms): 699 to 1,052 s each on 16 vCPUs (AMD EPYC).", "HSE06 levels in VASP, 4 runs (96 to 101 atoms): 179 to 304 s each on 16 vCPUs (AMD EPYC).", "r²SCAN optical spectrum in VASP, 4 runs (96 to 101 atoms): 565 to 608 s each on 16 vCPUs (AMD EPYC, Intel Xeon)."]}